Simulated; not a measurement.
{"formula": "Ca2Zn6Sn3", "space_group": "P-62m", "property": "plasma frequency and Fermi velocity", "method": {"name": "r²SCAN", "program": "The DFT code and BoltzTraP2 26.3.1", "known_error": "In our tests on 28 metals, its plasma frequencies missed the measured ones by 13% in the median and were mostly too high, most of all in the magnets Fe and FeSn, at 1.7 and 2.6 times the measured."}, "notes": ["BoltzTraP2 interpolated the bands from 209 irreducible k-points. The sums over the Fermi surface are at 300 K, without spin–orbit coupling. The plasma frequency is Drude's, unscreened. All electrons are taken to have one mean free path λ, which isn't calculated. Correlations that make electrons heavier are left out.", "The remaining notes are on the crystal's structure and ground state.", "r²SCAN puts grey tin, the reference for Sn, about 0.1 eV per atom too far below white tin, the metal (against the real difference in Mehl et al., arXiv:2010.07168). So a metal's formation energy can be about 0.1 eV too high for each Sn atom, as our fit to measured intermetallics also finds, with a wide scatter. That changes its energy above the hull only where elemental Sn is a competing phase."], "structure": {"cell": {"a": 7.943, "c": 4.358}, "sites": [["Ca", "2c", "1/3", "2/3", 0], ["Zn", "3f", 0.1807, 0, 0], ["Zn", "3g", 0.7119, 0, 0.5], ["Sn", "3g", 0.3736, 0, 0.5]], "relaxed_in": "r²SCAN", "starting_structure": "a calculated one from the Open Quantum Materials Database"}, "values": {"plasma_frequency_eV": 3.21, "rms_fermi_velocity_1e5_m_per_s": 6.24, "resistivity_times_mean_free_path_1e-16_ohm_m2": 31.6, "lowest_plasma_frequency_eV": 2.56, "highest_plasma_frequency_eV": 4.21, "resistivity_times_mean_free_path_along_best_axis_1e-16_ohm_m2": 19.3, "resistivity_times_mean_free_path_along_worst_axis_1e-16_ohm_m2": 46.4}, "ground_state": {"method": "r²SCAN", "program": "dft", "energy_above_hull_meV_per_atom": 70, "magnetic_order": "none"}, "notes_on_the_results": {"notes": ["The plasma frequency is 2.56 eV in the ab plane and 4.21 along c, with a root mean square of 3.21. On their own k-mesh, these sums have 0.22 states per eV and atom at the Fermi level.", "The resistivity times λ is 46.4 × 10⁻¹⁶ Ω m² in the ab plane and 19.3 along c, with a harmonic mean of 31.6."]}, "run_times": {"this_property": ["r²SCAN single point with band energies (11 atoms, 225 k-points, bands at 42 k-points): 21 s on 4 vCPUs (AMD EPYC).", "r²SCAN single point with band energies, 4 runs (11 atoms, 225 k-points): from 12 s (bands at 96 k-points) to 28 s (bands at 320 k-points) on 16 vCPUs (AMD EPYC), summing to 77 s.", "BoltzTraP2, band interpolation and Boltzmann transport, 3 runs (11 atoms, 5 bands): from 6 s (96 irreducible k-points) to 7 s (209 irreducible k-points) on 4 vCPUs (AMD EPYC), summing to 20 s.", "Together these used 23 vCPU-minutes."]}}